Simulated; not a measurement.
{"formula": "CaTi2O5", "space_group": "Pbam", "property": "point defect", "of": {"defect": "Ti on Ca's site"}, "method": {"name": "DD-RSH-CAM supercell at one k-point, with the atoms held where r²SCAN left them after a search in PBEsol, and corrected for its size", "program": "Our DFT code for the hybrid's energies, with VASP 6.6.1 for the search and the defect's orbitals, our DFT code for the band gap and the permittivities, and pydefect 0.10.1 for the correction", "known_error": "This sort of defect wasn't checked systematically, but donors' levels deeper than 0.1 eV were 0.4 eV from measured ones on average, and anion vacancies' 0.2 eV. Those checks against measurement, and any on this hybrid's levels in the notes, took its energies from VASP, and weren't repeated with our DFT code's, which are used here."}, "notes": ["Charges from +3 to 0 were calculated, in a supercell of 64 atoms whose images lie 9.6 Å apart. There, at one mean-value k-point, away from Γ, VASP relaxed 13 defect structures with PBEsol, and then, with r²SCAN, the best at each charge that the defect held. A relaxation stops, often at its first step in the second functional, once it is predicted to gain under 4 meV more in the first or 8 meV in the second, and that gain is counted. One that runs out of steps may have up to 50 meV left. The size correction (after Kumagai and Oba) uses a static permittivity of 15 to 44 by axis.", "Where Ti has a partly filled d or f shell, its levels are less sure, since its structures and spins come from semilocal functionals, and a hybrid too can misplace such a shell.", "Each charge's spin was chosen at a k-point that splits degenerate levels, and in PBEsol unless another came close there, so a higher one may be the true one. Only the nearest neighbours are listed, so longer bonds may be left out.", "The remaining notes are on the crystal's structure and ground state.", "In a wide-gap oxide of Ti, V, Nb, Ta, Mo or W, the gap in r²SCAN is typically 0 to 15% below the measured edge of absorption, by our tests."], "caution": "Some of these results are doubtful; see the notes after them.", "values": {"host_band_gap_eV": 5.52, "stable_charges": [3, 2, 1, 0], "further_charges_may_be_stable": true, "transition_levels": [{"charges": "+3/+2", "above_valence_band_eV": 2.07, "below_conduction_band_eV": 3.45}, {"charges": "+2/+1", "above_valence_band_eV": 3.94, "below_conduction_band_eV": 1.58}, {"charges": "+1/0", "above_valence_band_eV": null, "below_conduction_band_eV": null}]}, "structure": {"cell": {"a": 7.559, "b": 8.531, "c": 5.854}, "sites": [["Ca", "4g", 0.1362, 0.3353, 0], ["Ti", "4e", 0, 0, 0.2407], ["Ti", "4h", 0.1152, 0.6424, 0.5], ["O", "4f", 0, 0.5, 0.2871], ["O", "4g", 0.1566, 0.0564, 0], ["O", "4h", 0.1585, 0.0742, 0.5], ["O", "8i", 0.1046, 0.7946, 0.2606]], "relaxed_in": "r²SCAN", "starting_structure": "a guess, made by putting other elements into another crystal's structure, and relaxing or resizing it with learned potentials"}, "ground_state": {"method": "r²SCAN", "program": "our DFT code", "energy_above_hull_meV_per_atom": 0, "magnetic_order": "none"}, "notes_on_the_results": {"notes": ["VASP then ran DD-RSH-CAM on four of the defect's structures and on the perfect cell, with the atoms held. Those are the states that were stable in r²SCAN or might become so, with any other spin that lay lowest in PBEsol but that neither of the two could hold, and the hybrid hasn't tested any other charge. The valence-band top is the perfect cell's highest level, moved by r²SCAN's step from its k-point to the true top, and the gap of 5.5 eV is DD-RSH-CAM's by our DFT code. DD-RSH-CAM's share of exact exchange falls from 100% at short range to 21% at long range, which is the inverse of the crystal's electronic permittivity, and is half way between at 0.3 Å. Where a band edge is made of d levels whose shell isn't full, DD-RSH-CAM's gap can be far too wide: by 1 to 3 eV in the monoxides from MnO to NiO (Liu et al., 2020, J. Phys.: Condens. Matter 32, 015502). In our tests it is 0.7 eV too wide in TiO₂, whose shell is empty, and in LiCoO₂, whose cobalt has no moment, it is 6.5 eV where HSE06 gives 4.2. Our DFT code then ran each of VASP's DD-RSH-CAM supercells again, with its own PAW files, starting from VASP's spins, and sought no other spin. The hybrid's energies and forces, the potentials for its size corrections and the perfect cell's levels are all our DFT code's. VASP's runs give only the shapes and heights of the defect's orbitals, which decide whether a state counts, and the atoms' shares of the spin.", "As the Fermi level rises through the gap, the defect's charge goes from +3 to +2, then +1, then 0. (+3/+2) lies 2.07 eV above the valence-band top and 3.45 eV below the conduction-band bottom. (+2/+1) lies 3.94 eV above the valence-band top and 1.58 eV below the conduction-band bottom. (+1/0) isn't settled: at a charge of 0, a further electron may well be held like the one before it, but this method can't show by how much. It isn't known whether the defect can turn negative.", "Counting from the valence-band top, the study from r²SCAN's energies, in HSE06's gap of 4.3 eV, has (+3/+2) at 1.10 eV; (+2/+1) at 3.47 eV; (+1/0) not settled. That puts (+3/+2) 3.19 eV and (+2/+1) 0.82 eV below HSE06's conduction-band bottom. That study's energy at a charge of +1 isn't plain r²SCAN's, whose self-interaction tends to spread a carrier. The trapped electron's energy is taken from its orbital, as calculated in the same structure without that carrier. That study's figures are by VASP.", "At a charge of +2, it has 5 O at 1.83 to 2.09 Å, where Ca had 8 O at 2.38 to 2.62 Å (of which 3 O are now 2.85 to 3.44 Å away), and lies 0.6 Å off the site, and one O atom has moved 0.8 Å towards the defect's site. At a charge of +1, with one unpaired electron and 95% of the atoms' spin on one Ti, it has 6 O at 1.91 to 2.56 Å, where Ca had 8 O at 2.38 to 2.62 Å (of which 2 O are now 3.34 Å away), and lies 0.5 Å off the site. At a charge of +3, with one unpaired electron and 60% of the atoms' spin on one O, it has 5 O at 1.81 to 2.03 Å, where Ca had 8 O at 2.38 to 2.62 Å (of which 3 O are now 2.86 to 3.41 Å away), and lies 0.6 Å off the site, and one O atom has moved 0.9 Å towards the defect's site.", "At a charge of +2, DD-RSH-CAM leaves a force of 1.1 eV/Å, net of any in the perfect cell, on an atom, so that state might gain up to some tenths of an eV by relaxing. With self-interaction taken out, the study in r²SCAN traps an electron 0.82 eV from the conduction-band bottom, at a charge of +1. Methods can differ by half an eV or more on such a carrier, even on one structure."]}, "run_times": {"this_property": ["Our DFT code, r²SCAN DFPT permittivity and Born charges with their ground state (32 atoms, 24 k-points, further k-points of its own for the field's response): 24 s on 16 vCPUs (AMD EPYC).", "Our DFT code, RPA@r²SCAN dielectric matrix at one q-point with its ground state (32 atoms, 2 k-points, 1,575 empty bands, 150 eV screening cutoff): 50 s on 16 vCPUs (AMD EPYC).", "Our DFT code, DD-RSH-CAM single point (32 atoms, 16 k-points): 2.2 min on 16 vCPUs (AMD EPYC).", "Our DFT code, DD-RSH-CAM's screened stand-in single point with band energies (32 atoms, 16 k-points, bands at 4 k-points): 3.5 min on 16 vCPUs (AMD EPYC).", "Our DFT code, r²SCAN single point (32 atoms, 24 k-points): 18 s on 4 vCPUs (AMD EPYC).", "Our DFT code, HSE06 single point with band energies (32 atoms, 16 k-points, bands at 4 k-points): 3.1 min on 16 vCPUs (AMD EPYC).", "Our DFT code, r²SCAN single point with band energies (32 atoms, 54 k-points, bands at 4 k-points): 24 s on 4 vCPUs (AMD EPYC).", "Our DFT code, r²SCAN DFPT Γ-point phonons, permittivity and Born charges with their ground state (32 atoms, 24 k-points, further k-points of its own for the field's response): 92 s on 16 vCPUs (AMD EPYC).", "pydefect, finite-size charge corrections, 26 runs: 2 to 5 s each on 4 vCPUs, summing to 75 s.", "Our DFT code, DD-RSH-CAM single point of a supercell, 5 runs (64 atoms, 1 k-point): from 94 s to 16 min (spin-polarised) on 4 vCPUs (Intel Xeon), summing to 45 min.", "Its runs, timed or not, include those on the perfect crystal, and the semilocal search for the defect's structures."]}}